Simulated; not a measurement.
{"formula": "Li2CdSnBr6", "space_group": "R3", "property": "refractive index and optical absorption", "method": {"name": "r²SCAN+rVV10 by independent particles, moved to HSE06's gap, without excitons, local fields, phonons or spin–orbit coupling", "program": "dft", "known_error": "In our tests on 54 crystals with direct gaps over 1.2 eV, it missed the refractive index measured below the gap by 3% on average, while Abbe numbers were about a quarter too high, and absorption near the edge was often only half the measured."}, "notes": ["The onsets share the error of HSE06's gap. In our tests on 31 oxides and halides of Zn, Cd, Ga, In, Ge, Sn or Sb, HSE06's gap was nearly always narrower than the measured one, by 0.55 eV on average.", "Coordinates of k are in the reciprocal axes of the conventional cell.", "The remaining notes are on the crystal's structure and ground state.", "The gap of a halide in r²SCAN+rVV10 is typically 25 to 35% too narrow, by our tests."], "values": {"refractive_index_at_long_wavelengths": 2.09, "electronic_permittivity": 4.39, "refractive_index_at_589_nm": 2.19, "refractive_index_at_589_nm_by_polarisation": {"across c": 2.2, "along c": 2.18}, "birefringence_at_long_wavelengths": 0.023, "birefringence_at_589_nm": 0.023, "abbe_number": 14, "onset_of_direct_absorption_at_1_per_μm_eV": 3.49, "onset_above_band_gap_eV": 0.13, "onset_of_direct_absorption_at_10_per_μm_eV": 3.57, "direct_absorption_at_589_nm_per_μm": 0, "efficiency_of_an_ideal_solar_cell_0.5_μm_thick_by_direct_absorption_percent": 1.2}, "structure": {"cell": {"a": 6.984, "c": 19.13}, "sites": [["Li", "3a", 0, 0, 0], ["Li", "3a", 0, 0, 0.5014], ["Cd", "3a", 0, 0, 0.192], ["Sn", "3a", 0, 0, 0.6947], ["Br", "9b", 0.0028, 0.35, 0.2583], ["Br", "9b", 0.01, 0.628, 0.7621]], "relaxed_in": "r²SCAN+rVV10", "starting_structure": "a calculated one from the Alexandria database"}, "ground_state": {"method": "r²SCAN+rVV10", "program": "dft", "energy_above_hull_meV_per_atom": 40, "magnetic_order": "none"}, "notes_on_the_results": {"notes": ["Every transition is moved up by 0.51 eV, which makes the least direct gap 3.48 eV, as in HSE06. The band gap in HSE06 is 3.35 eV, and without phonons nothing is absorbed between the two.", "The transition across r²SCAN+rVV10's least direct gap, at the zone-boundary point k = (0, 0, 1.5), is allowed: its Kane energy 2|p|²/m is 1.36 eV, as a mean over polarisations (0.00 across c and 4.1 along c).", "The polarisations' onsets lie close together: their spread, from where one reaches 1 per μm to where all do, is 0.05 eV.", "Up to 10 eV, the mean ε₂, smoothed by 0.1 eV, has peaks of 3.2 at 3.7 eV, 5.5 at 4.8 eV and 5.7 at 5.9 eV.", "Spin–orbit coupling, which is left out, narrows the band gap by 0.06 eV, but hardly changes the least direct one."]}, "run_times": {"this_property": ["HSE06 single point with band energies (10 atoms, 50 k-points, bands at 3 k-points): 46 s on 16 vCPUs (Intel Xeon).", "r²SCAN+rVV10 single point with independent-particle optics (10 atoms, 4×4×4 k-mesh, 90 bands, k·p interpolation between the k-points): 69 s on 4 vCPUs (Intel Xeon).", "r²SCAN+rVV10 single point with independent-particle optics (10 atoms, 4×4×4 k-mesh, 1 k-point for the optics, 22 empty bands): 70 s on 4 vCPUs (Intel Xeon).", "Together these used 22 vCPU-minutes."]}}